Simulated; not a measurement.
{"step": "AlH(N(CH3)2)2* → AlH(N(CH3)2)* + N(CH3)2*", "face": "NiAl(110)", "about": "Part of a network of reactions for the thermal atomic layer deposition of NiAl on itself. The slab was cut from the crystal at rev-vdW-DF2's lattice (a = 2.881 Å), and is 6.2 Å thick, with its lowest 50% of atoms held and Al and Ni outermost. In rev-vdW-DF2 it had the lowest surface energy of 8 endings of 5 low-index faces that aren't polar, each in its smallest cell, at chemical potentials midway between those of the film's equilibria with its two neighbouring solids. In rev-vdW-DF2's tests of this slab with Cl, CO and an adatom, a finer k-mesh than the energies' moved an energy of adsorption by up to 0.02 eV (1.2%), a wider cell (where the site was the same) by 0.01 eV (1.1%), and more held layers by 0.04 eV (2.9%), where the percentages are of those energies' mean size.", "method": "Plane-wave PAW DFT in our DFT code. rev-vdW-DF2 made the structures and vibrations, from starts that learned potentials proposed, and r²SCAN+rVV10, optB88-vdW and RPBE are single points on those structures. optB88-vdW is close kin to rev-vdW-DF2, so their agreement shows little, and RPBE has no dispersion, so it binds large fragments too weakly. A star marks what is adsorbed. Each fragment is alone in its cell on a clean face, where a film that grows is crowded and rough. Energies are electronic, with no zero-point energy unless they say so. The slab is Al32Ni32, with its lowest 32 atoms held, in a cell of 0.94 nm² by 25 Å, with a dipole correction. Its k-mesh is 2×2 shifted for structures and 3×3 for energies, which are extrapolated from a Gaussian smearing of 0.2 eV. Each energy had a search for lower electronic states. rev-vdW-DF2's also tested for a magnet, and the other methods have spin only where it found one. Wavenumbers are with the slab held still, so by the reduced mass the stretch of a bond to one of its atoms is too low, by up to about half where that atom is much the lighter. Reactants and products are each at their lowest found, and apart, from runs that aren't among those timed here. Free molecules and solids were relaxed in rev-vdW-DF2 too, in cells and meshes of their own, and each method has one cutoff for them and the slab. Atoms count as bonded within 1.22 times the sum of their covalent radii plus 0.1 Å, and hollows of different stacking aren't told apart.", "search": "The learned potential PET-MAD began 18 scans and 40 guesses with the bonds half made, and refined the lowest, which it also tried at 24 other places. Another learned potential climbed from 32 copies of the lowest tops. DFT tried 3 of the lowest paths, and a lower one may exist. Moves between sites and conformers are taken to be faster than the step. One calculator jumped between all these structures, which is the likely cause of any warning on its trajectory's energy.", "known_errors": ["Against 15 barriers of small molecules on Ru, Rh, Ir and NiAl, derived from measurements (three are those of functionals that match molecular beams, one of them RPBE), the mean absolute error was 0.41 eV (46% of the mean size) in rev-vdW-DF2, 0.50 (55%) in r²SCAN+rVV10, 0.35 (39%) in optB88-vdW and 0.16 (18%) in RPBE. On average rev-vdW-DF2 put the 7 from the gas 0.56 eV (77%) too low, the 5 splittings on the surface 0.29 eV (31%) too low and the 3 recombinations 0.28 eV (22%) too high. In rev-vdW-DF2, 29 differences between them of over 0.2 eV (0.87 on average) were 58% off, and 86% had the right sign. So rev-vdW-DF2 missed our pass mark (0.2 eV and 25%, with differences under 50% off and 85% right in sign). RPBE met it. Trends between faces are barely tested. No measured case had a halogen, a precursor or a large ligand, or was on Mo or a silicide.", "In all 26 whole reactions that were checked against tabulated enthalpies (of metal halides, carbonyls and RuO₄), all four methods put the way from the gaseous precursor to the film too far uphill, by a mean 1.6 to 1.9 eV a molecule (47% to 57% of the mean size). Their spread doesn't show this error, and how it's shared among the steps is unknown.", "A random 162 steps were searched again on PET-MAD alone, about three times as hard and from another seed. In rev-vdW-DF2 its top was over 0.1 eV lower (about 14% of a typical barrier) in 24, and that much higher in 11. Only 10 of the lower ones were converged saddles that lead to the products, and those were at most 0.5 eV lower.", "As a test of the program alone, VASP made r²SCAN+rVV10 single points on the same structures for 1099 steps of smaller fragments without spin. Its barriers differed from our DFT code's by a mean 0.004 eV (0.6% of their mean size), and by at most 0.03."], "outcome": "The top is a saddle that was converged on DFT's forces, with a negative curvature along its mode. DFT relaxations from its two sides gave the structures before and after it. Those could stop at 0.05 eV/Å, so either may be a shelf and no true minimum.", "top_above_the_reactants_eV": {"rev-vdW-DF2": 1.18, "r²SCAN+rVV10": 1.2, "optB88-vdW": 1.2, "RPBE": 0.97, "range": "0.23 eV, 20% of their mean size (0.02 eV without RPBE)"}, "top_above_the_free_molecule_eV": {"rev-vdW-DF2": -1.49, "r²SCAN+rVV10": -1.86, "optB88-vdW": -1.45, "RPBE": -0.2, "range": "1.66 eV, 133% of their mean size (0.41 eV without RPBE)", "signs": "agree"}, "reaction_energy_eV": {"rev-vdW-DF2": 0.74, "r²SCAN+rVV10": 0.9, "optB88-vdW": 0.68, "RPBE": 0.74, "range": "0.22 eV, 29% of their mean size (0.22 eV without RPBE)", "signs": "agree"}, "rates": {"about": "By transition-state theory, at kT/h over the highest in free energy of the top and the two sides, with no tunnelling, diffusion or count of equivalent paths. Where two fragments meet, a constant is per site, and is to be multiplied by both coverages. The adsorbate's atoms vibrate harmonically on a rigid slab, with imaginary modes and those under 50 cm⁻¹ raised to that, which understates the entropy of what is loosely bound.", "°C": [200, 300, 400], "forward": {"rev-vdW-DF2_zero_point_change_to_the_top_eV": -0.07, "rev-vdW-DF2_prefactor_over_the_top_at_300_°C_per_s": "5.5e+13", "log10_rate_constant_per_s": {"rev-vdW-DF2": [1.8, 3.9, 5.4], "r²SCAN+rVV10": [1.6, 3.8, 5.3], "optB88-vdW": [1.6, 3.8, 5.3], "RPBE": [4.0, 5.8, 7.0], "range": [2.4, 2.0, 1.7], "range_without_RPBE": [0.2, 0.1, 0.1]}}, "backward": {"rev-vdW-DF2_zero_point_change_to_the_top_eV": 0.0, "rev-vdW-DF2_prefactor_over_the_top_at_300_°C_per_s": "1.4e+13", "log10_rate_constant_per_s": {"rev-vdW-DF2": [8.5, 9.3, 9.9], "r²SCAN+rVV10": [10.0, 10.6, 10.9], "optB88-vdW": [7.6, 8.6, 9.3], "RPBE": [10.7, 11.1, 11.4], "range": [3.1, 2.5, 2.1], "range_without_RPBE": [2.4, 2.0, 1.6]}}, "from_the_gas": {"about": "Of an ideal gas that is trapped at every collision, and then either leaves or takes this step, on 15 sites a nm².", "collisions_per_site_and_s_at_10_Pa": [7500.0, 6800.0, 6300.0], "log10_chance_per_collision": {"rev-vdW-DF2": [0.0, 0.0, 0.0], "r²SCAN+rVV10": [0.0, 0.0, 0.0], "optB88-vdW": [0.0, 0.0, 0.0], "RPBE": [-3.9, -4.1, -4.3], "range": [3.9, 4.1, 4.3], "range_without_RPBE": [0.0, 0.0, 0.0]}}}, "in_rev-vdW-DF2": {"apart": {"AlH(N(CH3)2)2*": "Al to 2 Al and 2 Ni; N to 1 Al (×2); H to 1 Ni", "AlH(N(CH3)2)*": "Al to 2 Al and 2 Ni; N to 1 Al", "N(CH3)2*": "N to 2 Al"}, "along_the_path": {"before": {"eV_against_the_top_on_the_structures_mesh": -1.2, "parting_Al1–N6_Å": 1.9, "bonded": "Al to 2 Al and 2 Ni; N to 1 Al (×2); H to 1 Ni"}, "top": {"eV_against_the_top_on_the_structures_mesh": 0.0, "parting_Al1–N6_Å": 2.88, "bonded": "Al to 2 Al and 2 Ni; N to 1 Al; H to 1 Ni"}, "after": {"eV_against_the_top_on_the_structures_mesh": -0.1, "parting_Al1–N6_Å": 3.36, "bonded": "Al to 2 Al and 2 Ni; N to 1 Al and 1 Ni; H to 1 Ni"}}, "at_the_top": {"bonds_to_the_slab_Å": {"Al1–Ni(s)": [2.33, 2.42], "Al1–Al(s)": [2.72, 2.82], "N6–Al(s)": [1.94], "H20–Ni(s)": [1.57]}, "own_bonds_Å": {"C2–N6": 1.47, "N6–C7": 1.47, "Al1–N15": 1.79, "C11–N15": 1.45, "N15–C16": 1.45, "Al1–H20": 1.83}, "bader_charge_e": -0.07, "bader_charges_e": {"Al1": 1.89, "C2": 0.32, "N6": -1.31, "C7": 0.3, "C11": 0.35, "N15": -1.41, "C16": 0.36}, "work_function_eV": {"clean": 4.89, "with_it": 4.0}, "d_band_centre_of_the_bonded_atoms_when_clean_eV": -1.53, "largest_move_of_a_slab_atom_Å": 0.17, "wavenumbers_cm-1": "128i 41 51 73 102 134 139 157 173 177 218 242 252 255 267 282 288 331 380 429 492 645 903 947 980 1018 1054 1060 1078 1101 1107 1122 1157 1196 1259 1375 1392 1397 1403 1410 1419 1421 1428 1430 1448 1448 1468 1567 2853 2856 2862 2875 2884 2894 2911 2923 2929 2952 2980 2988", "structure_Å": "Al1 0.00 0.00 1.80; C2 3.13 0.00 2.73; H3 2.51 0.05 3.65; H4 3.08 0.99 2.25; H5 4.18 -0.17 3.04; N6 2.67 -1.08 1.86; C7 2.68 -2.31 2.66; H8 2.35 -3.18 2.05; H9 3.69 -2.53 3.03; H10 2.00 -2.22 3.53; C11 -1.12 -1.09 4.16; H12 -1.38 -1.86 3.42; H13 -2.06 -0.72 4.61; H14 -0.54 -1.59 4.97; N15 -0.36 -0.02 3.55; C16 -0.03 1.04 4.48; H17 0.60 0.67 5.32; H18 0.52 1.85 3.98; H19 -0.95 1.48 4.93; H20 0.95 1.54 1.54; Al(s) -1.67 1.30 -0.07; Al(s) 1.83 -1.12 0.11; Ni(s) 0.89 1.33 -0.02; Ni(s) -0.74 -1.07 -0.14"}}, "notes": ["No barrier was sought between the gas and its adsorbed state."], "run_times": ["a search for a fragment's poses with the learned potential PET-MAD (84 atoms): 627 s on 16 vCPUs (AMD EPYC).", "a search for a step's saddles with the learned potential PET-MAD (84 atoms): 1,613 s on 16 vCPUs (AMD EPYC).", "rev-vdW-DF2 search for a saddle and its ends in our DFT code, with the learned potential PET-MAD choosing the steps (84 atoms): 791 s on 16 vCPUs (AMD EPYC).", "rev-vdW-DF2 relaxation of a slab in our DFT code (64 atoms): 23 s on 16 vCPUs (AMD EPYC).", "rev-vdW-DF2 single point on a slab in our DFT code, with a search for lower electronic states, 3 runs (64 to 84 atoms): 12 to 242 s each on 16 vCPUs (AMD EPYC).", "r²SCAN+rVV10 single point on a slab in our DFT code, with a search for lower electronic states, 2 runs (64 to 84 atoms): 68 to 125 s each on 16 vCPUs (AMD EPYC).", "optB88-vdW single point on a slab in our DFT code, with a search for lower electronic states, 2 runs (64 to 84 atoms): 25 to 61 s each on 16 vCPUs (AMD EPYC, Intel Xeon).", "RPBE single point on a slab in our DFT code, with a search for lower electronic states, 2 runs (64 to 84 atoms): 17 to 36 s each on 16 vCPUs (AMD EPYC).", "searches for saddles and their ends with a learned potential, and not DFT (84 atoms): 30 s on one shared H100.", "rev-vdW-DF2 force constants of an adsorbate by finite differences in our DFT code, 4 runs (84 atoms): 395 to 456 s each on 16 vCPUs (AMD EPYC)."]}